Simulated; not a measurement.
{"formula": "CoSn3(PO4)4", "space_group": "Pm", "property": "orbital make-up of the electronic states", "method": {"name": "r²SCAN+U (U = 2.3 eV on Co), with Löwdin's projections of the states", "program": "our DFT code", "known_error": "In our tests on eleven compounds of Cr to Ni, VASP's U, which acts on other orbitals than our DFT code's, gave the d states 1 to 9 points more of the valence edge, in one made the lowest empty state another band's, and moved the d states' centre up by up to 0.4 eV and the anion's p down by up to 0.6 in the five where those were compared, while another choice of orbitals often changes a share by 10 to 60% of itself."}, "notes": ["Our DFT code projects the states on free atoms' orbitals, made orthogonal by Löwdin's method, and our own script averages over energy, so counts and shares are approximate.", "A shell's centre is the mean energy of the middle 80% of its filled states, over all its element's atoms, and its marks are the means around their 10% and 90% points. Its count includes its share of the bonds, so a formally empty shell has one too.", "What a shell has below the lowest energy that is counted, as in the 2s bands of N, O and F, is left out, so its count can be short.", "Energies are from the valence-band top, and states are counted down to −12 eV, or −17 for Sn 5s. A shell may have gaps between its marks, so its centre is a mean and needn't be a level. Weight in a distant band can pull a mark far out, and the centre too.", "The U lowers the filled states of the shell that it acts on and raises the empty ones, so these figures depend on its size.", "The shares of the highest filled and the lowest empty state are means over any states that are degenerate with them. Those within 0.3 eV can differ, since a flatter band nearby can outweigh that state.", "The rest of the states lies in shells that aren't named, such as most elements' outer s, or in no orbital, as between the atoms. Most metals' empty p shells aren't projected on, so their neighbours' counts and shares take in part of that weight.", "These states are calculated without spin–orbit coupling, which would split Sn 5p.", "The remaining notes are on the crystal's structure and ground state.", "In our tests on oxides, the gap in r²SCAN with a U missed measured ones by 0.5 eV on average, and was about as often too wide as too narrow.", "r²SCAN+U can choose the wrong magnetic order, or give one to a crystal that really has none."], "caution": "The crystal's structure or ground state is in some doubt; see the notes after the results.", "structure": {"cell": {"a": 4.999, "b": 6.038, "c": 10.146, "beta": 89.97}, "sites": [["Co", "1a", 0.0371, 0, -0.0019], ["Sn", "1a", 0.3701, 0, 0.4882], ["Sn", "1b", 0.5318, 0.5, 0.0586], ["Sn", "1b", 0.8734, 0.5, 0.5595], ["P", "1a", 0.5638, 0, 0.1834], ["P", "1a", 0.7811, 0, 0.6816], ["P", "1b", 0.0988, 0.5, 0.8825], ["P", "1b", 0.3521, 0.5, 0.3494], ["O", "1a", 0.0559, 0, 0.613], ["O", "1a", 0.2672, 0, 0.1623], ["O", "1a", 0.6305, 0, 0.3329], ["O", "1a", 0.8108, 0, 0.8279], ["O", "1b", 0.156, 0.5, 0.7387], ["O", "1b", 0.2609, 0.5, 0.2048], ["O", "1b", 0.6508, 0.5, 0.3572], ["O", "1b", 0.7947, 0.5, 0.9092], ["O", "2c", 0.24, 0.3016, 0.9553], ["O", "2c", 0.2209, 0.296, 0.4199], ["O", "2c", 0.6055, 0.1929, 0.6214], ["O", "2c", 0.7092, 0.2011, 0.1152]], "relaxed_in": "r²SCAN+U (U = 2.3 eV on Co)", "starting_structure": "a calculated one from the Materials Project"}, "values": {"filled_shells": {"Co 3d": {"electrons_per_atom": 7.1, "centre_eV": -4.09, "lower_mark_eV": -6.6, "upper_mark_eV": -1.9}, "Sn 5s": {"electrons_per_atom": 1.1, "centre_eV": -6.32, "lower_mark_eV": -11.4, "upper_mark_eV": -0.2}, "Sn 5p": {"electrons_per_atom": 0.9, "centre_eV": -7.01, "lower_mark_eV": -9.9, "upper_mark_eV": -4.1}, "P 3p": {"electrons_per_atom": 1.1, "centre_eV": -7.25, "lower_mark_eV": -8.8, "upper_mark_eV": -4.6}, "O 2p": {"electrons_per_atom": 5.0, "centre_eV": -5.1, "lower_mark_eV": -8.8, "upper_mark_eV": -2.7}}, "shares_within_0.3_eV_of_the_valence_band_top_percent": {"Sn 5s": 48, "O 2p": 44, "Sn 5p": 2, "P 3p": 1, "the rest": 6}, "shares_within_0.3_eV_of_the_conduction_band_bottom_percent": {"Sn 5s": 49, "O 2p": 18, "P 3p": 5, "Co 3d": 3, "Sn 5p": 3, "the rest": 22}, "shares_of_the_highest_filled_state_percent": {"Sn 5s": 49, "O 2p": 45, "P 3p": 1, "Sn 5p": 1, "the rest": 5}, "shares_of_the_lowest_empty_state_percent": {"Sn 5s": 51, "O 2p": 16, "P 3p": 6, "Sn 5p": 1, "Co 3d": 1, "the rest": 25}}, "ground_state": {"method": "r²SCAN+U", "program": "our DFT code", "energy_above_hull_meV_per_atom": 108, "magnetic_order": "antiferromagnetic"}, "notes_on_the_results": {"notes": ["The remaining notes are on the crystal's structure and ground state.", "The electrons with a U may settle in several states, and this is the lowest that a search found in this cell."]}, "run_times": {"this_property": ["Our DFT code, r²SCAN+U single point with density of states (48 atoms, 45 k-points, 330-point k-mesh for the density of states, spin-polarised): 6.0 min on 16 vCPUs (AMD EPYC)."]}}